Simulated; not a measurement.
{"formula": "In2Sn3S7", "space_group": "P2_1/m", "property": "Seebeck coefficient against doping and temperature", "of": {"carriers": "holes"}, "method": {"name": "Boltzmann equation at a constant relaxation time, on HSE06's bands with spin–orbit coupling, as our own script fitted them to its levels and r²SCAN's", "program": "The DFT code and BoltzTraP2 26.3.1", "known_error": "In our tests on 16 doped crystals with gaps under 1 eV in r²SCAN, it missed 66 measured coefficients by 20 μV/K in the median, and nine in ten by under 70. Our checks add no k-points between the lines that a note describes, so a value can occasionally be off by several times what they show, above all where many bands cross near an edge, as in a supercell."}, "notes": ["Each mass is that of one parabolic band with as many holes and the same conductivity or Seebeck coefficient. Those are of the holes alone, and count the undoped crystal's own among them.", "While one sign of carrier conducts, the coefficient depends on how the relaxation time changes with energy, and not on its length. The second set of values has scattering in proportion to the density of states, which in doped crystals missed measurements by more, nearly always falling short, and sometimes had the wrong sign.", "The highest power factor is sought among the dopings of 10¹⁷ to 10²¹ per cm³ that give the coefficient the carriers' own sign, and leave the Fermi level within 0.5 eV of the gap.", "Doping only moves the Fermi level in the static crystal's bands, which is crude at 10²¹ per cm³. Phonon drag and polarons are left out, and whether the crystal can be so doped or so heated isn't calculated."], "caution": "Some of these results are doubtful; see the notes after them.", "values": {"net_doping_per_cm3": [1e+18, 1e+19, 1e+20, 1e+21], "seebeck_coefficient_microvolt_per_K": {"300 K": [502, 305, 124, 38], "600 K": [578, 380, 188, 60], "900 K": [484, 426, 234, 87]}, "seebeck_coefficient_with_scattering_by_density_of_states_microvolt_per_K": {"300 K": [462, 264, 83, -28], "600 K": [543, 346, 159, 4], "900 K": [500, 394, 202, 28]}, "seebeck_coefficient_by_axis_microvolt_per_K": {"best conducting": {"300 K": [488, 290, 147, 30], "600 K": [609, 411, 219, 59], "900 K": [519, 455, 261, 87]}, "second": {"300 K": [521, 324, 103, 97], "600 K": [541, 343, 142, 60], "900 K": [492, 372, 172, 75]}, "third": {"300 K": [489, 292, 101, 93], "600 K": [557, 360, 167, 81], "900 K": [212, 423, 242, 106]}}, "conductivity_over_relaxation_time_1e18_per_ohm_m_s": {"300 K": [0.033, 0.33, 2.9, 15], "600 K": [0.026, 0.26, 2.4, 15], "900 K": [0.026, 0.22, 2.0, 14]}, "conductivity_over_relaxation_time_by_axis_1e18_per_ohm_m_s": {"best conducting": {"300 K": [0.049, 0.48, 4.2, 39], "600 K": [0.041, 0.41, 4.1, 37], "900 K": [0.047, 0.4, 3.9, 34]}, "second": {"300 K": [0.043, 0.43, 3.9, 3.0], "600 K": [0.031, 0.31, 2.6, 4.0], "900 K": [0.024, 0.21, 1.8, 5.0]}, "third": {"300 K": [0.0085, 0.084, 0.68, 1.9], "600 K": [0.0058, 0.057, 0.49, 2.9], "900 K": [0.0068, 0.045, 0.41, 3.3]}}, "undoped_seebeck_coefficient_microvolt_per_K": {"600 K": -165, "900 K": -95}, "undoped_seebeck_coefficient_with_scattering_by_density_of_states_microvolt_per_K": {"600 K": -30, "900 K": 71}, "undoped_seebeck_coefficient_by_axis_microvolt_per_K": {"best conducting": {"600 K": -142, "900 K": -59}, "second": {"600 K": 90, "900 K": 27}, "third": {"600 K": -587, "900 K": -391}}, "undoped_conductivity_over_relaxation_time_1e18_per_ohm_m_s": {"600 K": 0.00034, "900 K": 0.015}, "undoped_conductivity_over_relaxation_time_by_axis_1e18_per_ohm_m_s": {"best conducting": {"600 K": 0.00053, "900 K": 0.026}, "second": {"600 K": 0.00029, "900 K": 0.011}, "third": {"600 K": 0.00021, "900 K": 0.0078}}, "undoped_carriers_of_each_sign_per_cm3": {"600 K": 5600000000000000.0, "900 K": 3.1e+17}, "fermi_level_below_the_valence_band_top_eV": {"300 K": [-0.09, -0.03, 0.05, 0.31], "600 K": [-0.24, -0.12, 0.01, 0.29], "900 K": [-0.4, -0.23, -0.04, 0.26]}, "conductivity_mass_in_electron_masses": {"300 K": [0.85, 0.86, 0.96, 1.9], "600 K": [1.1, 1.1, 1.2, 1.9], "900 K": [1.3, 1.3, 1.4, 2.0]}, "seebeck_mass_in_electron_masses": {"300 K": [1.1, 1.1, 1.0, 1.3], "600 K": [0.96, 0.96, 0.93, 1.0], "900 K": [0.93, 0.93, 0.92, 1.0]}, "highest_power_factor_over_relaxation_time_1e10_W_per_m_K2_s": {"300 K": 4.8, "600 K": 8.5, "900 K": 12}, "doping_at_that_power_factor_per_cm3": {"300 K": 6e+19, "600 K": 1e+20, "900 K": 2e+20}, "seebeck_coefficient_at_that_power_factor_microvolt_per_K": {"300 K": 162, "600 K": 175, "900 K": 170}, "gap_of_these_bands_eV": 1.02}, "structure": {"cell": {"a": 11.529, "b": 3.791, "c": 13.237, "beta": 105.67}, "sites": [["In", "2e", 0.0193, 0.25, 0.1247], ["In", "2e", 0.9717, 0.25, 0.6095], ["Sn", "2e", 0.302, 0.25, -0.0152], ["Sn", "2e", 0.3414, 0.25, 0.7202], ["Sn", "2e", 0.3894, 0.25, 0.389], ["S", "2e", 0.1053, 0.25, 0.8191], ["S", "2e", 0.1555, 0.25, 0.3275], ["S", "2e", 0.5892, 0.25, 0.734], ["S", "2e", 0.6037, 0.25, 0.1266], ["S", "2e", 0.6195, 0.25, 0.475], ["S", "2e", 0.8603, 0.25, 0.9394], ["S", "2e", 0.8833, 0.25, 0.4104]], "relaxed_in": "r²SCAN", "starting_structure": "a calculated one from the Materials Project"}, "ground_state": {"method": "r²SCAN", "program": "dft", "energy_above_hull_meV_per_atom": 41, "magnetic_order": "none"}, "notes_on_the_results": {"notes": ["The bands are r²SCAN's, corrected by a fit to HSE06's own levels at 36 k-points. Near the edges the fit misses a point that is left out of it by about 4 meV, on average.", "The bands have a gap of 1.02 eV, against a gap of 0.69 eV in r²SCAN with spin–orbit coupling.", "The sums count the calculated bands' states within 1.2 eV of the band edges, with BoltzTraP2's limit on the Fermi function's argument (fd._FD_XMAX) set to 60. For the second set, our script finds the mean squared velocity at each energy in bins of 0.005 meV, on up to eight randomly shifted k-meshes.", "BoltzTraP2 interpolated the bands from 1,904 k-points that symmetry leaves distinct, and misses further points near the edges by about 1 meV. The crystal's lattice planes lie up to 12.7 Å apart, so each k-point near a band edge was put on a line of 16 across the zone, at right angles to those planes. As a check, the sums were repeated with lines of half as many, and with a Fourier series that is smoother from one line to the next, each time with other random shifts. That changes the given tables of Seebeck coefficients and conductivities by 4% or less, with a coefficient's size taken as at least 86 μV/K and at most 500.", "The undoped crystal's own electrons and holes change the coefficient by 10 μV/K or more up to 10¹⁸ per cm³ at 900 K, and the second set's often at heavier doping and lower temperature too. Those values hang on the gap, and on giving electrons and holes the same relaxation time.", "The undoped values hang on the gap, and the coefficient above all on the assumption that electrons and holes have the same relaxation time. At 900 K the two sets disagree even in its sign, so the bands alone don't settle it. At 600 K they hold only for a perfect crystal, since a real one's defects can outnumber so few carriers. At 300 K so few carriers cross the gap that they aren't given.", "The values without an axis are for grains of all orientations side by side. In so low a symmetry the axes are the conductivity's principal ones, which are found anew at each doping and temperature. It can conduct under 5% as well along the third as it does at best, so the coefficient there is of little use, and a few carriers of the other sign can set it.", "The remaining notes are on the crystal's structure and ground state.", "At its size, the gap in r²SCAN is typically 20 to 40% too narrow, by our tests, and can be under half the real one."]}, "run_times": {"this_property": ["r²SCAN+SOC single point with band energies, 7 runs (24 atoms, 42 k-points): from 23 s (bands at 6 k-points) to 91 s (bands at 58 k-points) on 16 vCPUs (AMD EPYC), summing to 7.6 min.", "Gaussian-process model of a hybrid's correction to the bands, 3 runs: 1 to 2 s each on 4 vCPUs (AMD EPYC), summing to 4 s.", "HSE06+SOC single point with band energies, 5 runs (24 atoms, 15 k-points, bands at 6 k-points, light settings): 1.9 to 2.3 min each on 32 vCPUs (AMD EPYC), summing to 10 min.", "r²SCAN+SOC single point with band energies, 24 runs (24 atoms, 42 k-points): from 73 s to 8.0 min (both of those: bands at 69 k-points) on 16 vCPUs (Intel Xeon), summing to 58 min.", "BoltzTraP2, band interpolation and Boltzmann transport, 3 runs (24 atoms, 11 bands): from 15 s (960 irreducible k-points) to 36 s (1,904 irreducible k-points) on 4 vCPUs (AMD EPYC), summing to 82 s.", "Together these used 23 vCPU-hours."]}}